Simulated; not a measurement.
{"formula": "CrMn2InN", "space_group": "P4/mmm", "property": "orbital make-up of the electronic states", "method": {"name": "r²SCAN, with Löwdin's projections of the states", "program": "our DFT code", "known_error": "In our tests on 61 crystals, our DFT code and VASP agreed within 0.05 eV on a centre and 1 point on a share nine times in ten, but another choice of orbitals often changes a share by 10 to 60% of itself, and typically moves a centre by 0.1 eV, or by 0.3 for an early metal's d and 0.7 for a metal's p."}, "notes": ["Our DFT code projects the states on free atoms' orbitals, made orthogonal by Löwdin's method, and our own script averages over energy, so counts and shares are approximate.", "A shell's centre is the mean energy of the middle 80% of its filled states, over all its element's atoms, and its marks are the means around their 10% and 90% points. Its count includes its share of the bonds, so a formally empty shell has one too.", "What a shell has below the lowest energy that is counted, as in the 2s bands of N, O and F, is left out, so its count can be short.", "Energies are from the Fermi level, and states are counted down to −12 eV, or −17 for In 5s. A shell may have gaps between its marks, so its centre is a mean and needn't be a level. Weight in a distant band can pull a mark far out, and the centre too.", "Densities of states are of both spins, and are converged to about 5%, except beside narrow peaks and in dips. Those at the Fermi level are averaged over about 0.1 eV, so beside a steep edge they take in its tail.", "The rest of the states lies in shells that aren't named, such as most elements' outer s, or in no orbital, as between the atoms. Most metals' empty p shells aren't projected on, so their neighbours' counts and shares take in part of that weight.", "These states are calculated without spin–orbit coupling, which would split In 5p.", "The remaining notes are on the crystal's structure and ground state.", "A non-collinear magnetic order, of which none was calculated, may be lower.", "r²SCAN can give a metal moments that are too large, or that the real one lacks, and can choose the wrong order.", "r²SCAN's large moments on Mn made several metals' volumes over 5% too large in our tests."], "caution": "The crystal's structure or ground state is in some doubt; see the notes after the results.", "structure": {"cell": {"a": 4.082, "c": 4.048}, "sites": [["Cr", "1a", 0, 0, 0], ["Mn", "2e", 0, 0.5, 0.5], ["In", "1c", 0.5, 0.5, 0], ["N", "1b", 0, 0, 0.5]], "relaxed_in": "r²SCAN", "starting_structure": "a calculated one from the Alexandria database"}, "values": {"filled_shells": {"Cr 3d": {"electrons_per_atom": 4.9, "centre_eV": -2.3, "lower_mark_eV": -5.6, "upper_mark_eV": -0.7}, "Mn 3d": {"electrons_per_atom": 5.6, "centre_eV": -3.16, "lower_mark_eV": -5.5, "upper_mark_eV": -1.2}, "In 5s": {"electrons_per_atom": 1.3, "centre_eV": -6.98, "lower_mark_eV": -8.6, "upper_mark_eV": -3.0}, "In 5p": {"electrons_per_atom": 2.7, "centre_eV": -3.31, "lower_mark_eV": -6.6, "upper_mark_eV": -1.0}, "N 2p": {"electrons_per_atom": 4.3, "centre_eV": -5.92, "lower_mark_eV": -7.7, "upper_mark_eV": -2.8}}, "states_at_the_fermi_level_per_eV_per_atom": 0.47, "mean_states_per_eV_per_atom_in_ranges_from_the_fermi_level": {"−1.5 to 0 eV": 0.51, "−0.3 to 0 eV": 0.46, "0 to 0.3 eV": 0.42, "0 to 1.5 eV": 0.72}, "shares_at_the_fermi_level_percent": {"Mn 3d": 46, "Cr 3d": 28, "In 5p": 11, "N 2p": 5, "In 5s": 2, "the rest": 9}, "states_at_the_fermi_level_per_eV_per_atom_of_its_element": {"Cr 3d": 0.64, "Mn 3d": 0.53, "In 5s": 0.054, "In 5p": 0.25, "N 2p": 0.12}}, "ground_state": {"method": "r²SCAN", "program": "our DFT code", "energy_above_hull_meV_per_atom": 52, "magnetic_order": "antiferromagnetic"}, "notes_on_the_results": {"notes": ["Within 1.5 eV of the Fermi level the density of states, per eV and atom and averaged over about 0.1 eV, is highest (1.10) at +1.45 eV. Within 1.5 eV of the Fermi level it is lowest (0.34) at −0.40 eV.", "The remaining notes are on the crystal's structure and ground state.", "In its magnetic order, a distortion shifts atoms by up to 0.05 Å, which is averaged out in the structure that is given."]}, "run_times": {"this_property": ["Our DFT code, r²SCAN single point with density of states (10 atoms, 405 k-points, 2,048-point k-mesh for the density of states, spin-polarised): 48 s on 16 vCPUs (Intel Xeon)."]}}